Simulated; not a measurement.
{"formula": "BaFe2Al9", "space_group": "P6/mmm", "property": "phonon spectrum", "method": {"name": "harmonic phonons by finite displacements in r²SCAN", "program": "The DFT code for the forces and phonopy 4.13 for the interpolation, with our own scripts for the force constants and sums", "known_error": "In our tests on crystals that r²SCAN makes magnetic metals, the highest optical frequency at Γ, without any longitudinal shift, was typically 4% from the measured one and at worst 19% (12 crystals), but it gave a stable ferromagnet (hcp Co) a large imaginary mode in two programs."}, "notes": ["The force constants are from frozen waves at 6 distinct wavevectors, on a superlattice that is at least 15 Å across.", "The electrons are smeared by 0.15 eV, which weakens any anomaly that comes from the Fermi surface.", "The sums over the modes are given whether or not the crystal survives to each temperature, and leave out anharmonicity, thermal expansion, the electrons' part and the spins' part.", "The k-points can move a metal's low modes far: in our tests a denser mesh raised one by half in one metal, and made a large imaginary one real in another.", "The spectrum is that of this magnetic state, and weak moments that the real metal lacks could hide an instability.", "An instability that the Fermi surface causes between the calculated wavevectors could be missed, as could a weak one to a uniform strain.", "The Debye temperature is that of a Debye spectrum with the same mean frequency, and can lie far from the usual one, which rests on the sound waves.", "The dispersion's lines are in the reciprocal axes of the conventional cell, and run from Γ up to the wave that doubles the primitive cell. A point with * is interpolated, which is least sure for the lowest branches, and can make a real mode imaginary.", "The remaining notes are on the crystal's structure and ground state.", "r²SCAN can give a metal moments that are too large, or that the real one lacks, and can choose the wrong order."], "structure": {"cell": {"a": 7.98, "c": 3.935}, "sites": [["Ba", "1a", 0, 0, 0], ["Fe", "2c", "1/3", "2/3", 0], ["Al", "3f", 0.5, 0, 0], ["Al", "6m", 0.2168, 0.4336, 0.5]], "relaxed_in": "r²SCAN", "starting_structure": "a calculated one from the Materials Project"}, "values": {"has_imaginary_modes": false, "highest_frequency_cm-1": 463, "optical_frequencies_at_gamma_cm-1": [73, 73, 88, 100, 183, 198, 198, 199, 199, 203, 206, 206, 225, 225, 236, 249, 249, 265, 266, 266, 275, 275, 277, 282, 282, 288, 289, 289, 296, 321, 400, 462, 462], "frequencies_at_zone_boundary_cm-1": {"M": [54, 63, 67, 80, 103, 137, 139, 141, 141, 144, 196, 203, 207, 225, 229, 233, 234, 236, 243, 248, 256, 265, 266, 268, 273, 275, 277, 277, 284, 287, 290, 305, 313, 429, 448, 463], "L": [58, 59, 103, 137, 145, 146, 152, 164, 178, 188, 195, 196, 199, 201, 203, 211, 214, 216, 217, 233, 254, 268, 269, 273, 273, 278, 287, 288, 288, 302, 314, 316, 316, 444, 451, 459], "A": [59, 59, 106, 139, 139, 147, 147, 162, 179, 188, 188, 195, 195, 199, 212, 220, 226, 226, 240, 259, 260, 260, 264, 264, 269, 281, 281, 281, 281, 312, 314, 314, 318, 431, 459, 459]}, "dispersion_cm-1": {"(ζ, 0, 0)": {"ζ = 0": [0, 0, 0, 73, 73, 88, 100, 183, 198, 198, 199, 199, 203, 206, 206, 225, 225, 236, 249, 249, 265, 266, 266, 275, 275, 277, 282, 282, 288, 289, 289, 296, 321, 400, 462, 462], "ζ = 1/4*": [34, 52, 56, 72, 91, 100, 103, 162, 174, 179, 197, 204, 205, 217, 218, 228, 232, 235, 252, 254, 256, 262, 268, 271, 274, 276, 277, 280, 285, 288, 290, 300, 318, 413, 457, 463], "ζ = 1/2": [54, 63, 67, 80, 103, 137, 139, 141, 141, 144, 196, 203, 207, 225, 229, 233, 234, 236, 243, 248, 256, 265, 266, 268, 273, 275, 277, 277, 284, 287, 290, 305, 313, 429, 448, 463]}, "(ζ, ζ, 0)": {"ζ = 0": [0, 0, 0, 73, 73, 88, 100, 183, 198, 198, 199, 199, 203, 206, 206, 225, 225, 236, 249, 249, 265, 266, 266, 275, 275, 277, 282, 282, 288, 289, 289, 296, 321, 400, 462, 462], "ζ = 1/3*": [61, 61, 82, 101, 116, 116, 121, 121, 155, 169, 169, 203, 211, 230, 230, 237, 237, 238, 247, 247, 259, 264, 264, 266, 273, 275, 275, 276, 280, 287, 287, 309, 309, 440, 440, 463], "ζ = 1/2": [54, 63, 67, 80, 103, 137, 139, 141, 141, 144, 196, 203, 207, 225, 229, 233, 234, 236, 243, 248, 256, 265, 266, 268, 273, 275, 277, 277, 284, 287, 290, 305, 313, 429, 448, 463]}, "(0, 0, ζ)": {"ζ = 0": [0, 0, 0, 73, 73, 88, 100, 183, 198, 198, 199, 199, 203, 206, 206, 225, 225, 236, 249, 249, 265, 266, 266, 275, 275, 277, 282, 282, 288, 289, 289, 296, 321, 400, 462, 462], "ζ = 1/4": [61, 61, 94, 105, 105, 120, 138, 168, 169, 169, 172, 172, 201, 220, 220, 221, 225, 225, 246, 254, 254, 263, 263, 274, 274, 274, 275, 275, 284, 307, 307, 311, 314, 414, 460, 460], "ζ = 1/2": [59, 59, 106, 139, 139, 147, 147, 162, 179, 188, 188, 195, 195, 199, 212, 220, 226, 226, 240, 259, 260, 260, 264, 264, 269, 281, 281, 281, 281, 312, 314, 314, 318, 431, 459, 459]}}, "density_of_states": {"bin_width_cm-1": 25, "percent_of_modes": [0, 1, 6, 3, 4, 6, 7, 7, 12, 9, 18, 10, 9, 0, 0, 0, 1, 3, 5]}, "mean_frequency_cm-1": 233, "mean_frequency_by_element_cm-1": {"Ba": 74, "Fe": 236, "Al": 250}, "debye_temperature_of_the_mean_frequency_K": 446, "widest_gap_cm-1": 79, "branch_groups": [{"branches": 33, "range_cm-1": [0, 321], "kinetic_energy_percent": {"Al": 74, "Fe": 17}}, {"branches": 3, "range_cm-1": [400, 463], "kinetic_energy_percent": {"Al": 84, "Fe": 16}}], "zero_point_energy_meV_per_atom": 43.3, "vibrational_free_energy_meV_per_atom": {"50 K": 43, "100 K": 41, "200 K": 28, "298 K": 5, "600 K": -104, "1000 K": -309}, "vibrational_entropy_J_per_K_mol_atoms": {"50 K": 1.8, "100 K": 6.8, "200 K": 17.7, "298 K": 26.1, "600 K": 42.5, "1000 K": 55.0}, "isochoric_heat_capacity_J_per_K_mol_atoms": {"50 K": 3.8, "100 K": 11.5, "200 K": 19.5, "298 K": 22.2, "600 K": 24.2, "1000 K": 24.7}, "isochoric_specific_heat_at_298_K_J_per_g_K": 0.542, "mean_on_site_force_constant_N_per_m": {"Ba": 52, "Fe": 207, "Al": 111}, "rms_displacement_along_one_axis_at_298_K_Å": {"Ba": 0.111, "Fe": 0.067, "Al": 0.087}, "rms_displacement_along_one_axis_at_0_K_Å": {"Ba": 0.043, "Fe": 0.039, "Al": 0.054}, "rms_displacement_by_axis_at_298_K_Å": {"Ba": {"c": 0.082, "perpendicular to c": 0.123}, "Fe": {"c": 0.07, "perpendicular to c": 0.065}, "Al": {"c": 0.083, "perpendicular to c": 0.089}}}, "ground_state": {"method": "r²SCAN", "program": "dft", "energy_above_hull_meV_per_atom": 0, "magnetic_order": "antiferromagnetic"}, "notes_on_the_results": {"notes": ["The zone's boundary is listed only where a wave doubles the cell. The softest mode there has 92% of its kinetic energy on Ba, and moves the atoms mostly perpendicular to c. Ba moves furthest.", "The forces are those of its calculated antiferromagnetic order at 0 K."]}, "run_times": {"this_property": ["r²SCAN single point, 34 runs (spin-polarised): from 32 s (24 atoms, 384 k-points) to 7.7 min (48 atoms, 192 k-points) on 16 vCPUs (AMD EPYC), summing to 2.3 h.", "phonopy, phonon spectrum and thermal properties from given force constants (12 atoms): 2 s on 4 vCPUs (AMD EPYC).", "phonopy, phonon density of states from given force constants (12 atoms): 2 s on 4 vCPUs (AMD EPYC).", "phonopy, phonon dispersion from given force constants (12 atoms): 1 s on 4 vCPUs (AMD EPYC).", "Together these used 36 vCPU-hours."]}}